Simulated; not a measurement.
{"formula": "HgInAsSe", "space_group": "R3m", "property": "point defect", "of": {"defect": "V on In's site"}, "method": {"name": "HSE06 supercell at one k-point, with the atoms held where r²SCAN+rVV10 left them after a search in PBEsol, and corrected for its size", "program": "VASP 6.6.1, with our DFT code for the band gap and the permittivities, and pydefect 0.10.1 for the correction", "known_error": "Twelve levels of V to Ni in five semiconductors, none an oxide or halide, lay 0.2 eV too near the valence band on average and up to 0.75; those tests had no host whose gap r²SCAN closes."}, "notes": ["Where V has a partly filled d or f shell, its levels are less sure, since its structures and spins come from semilocal functionals, and a hybrid too can misplace such a shell.", "Only the nearest neighbours are listed, so longer bonds may be left out."], "caution": "Some of these results are doubtful; see the notes after them.", "values": {"host_band_gap_eV": 0.2, "stable_charges": [0], "transition_levels": []}, "structure": {"cell": {"a": 4.311, "c": 21.274}, "sites": [["Hg", "3a", 0, 0, 0], ["In", "3a", 0, 0, 0.4926], ["As", "3a", 0, 0, 0.1207], ["Se", "3a", 0, 0, 0.6159]], "relaxed_in": "r²SCAN+rVV10", "starting_structure": "a calculated one, made by putting other elements into a structure from the Materials Project or the Crystallography Open Database and relaxing it with the learned potential PET-OMat"}, "ground_state": {"method": "r²SCAN+rVV10", "program": "our DFT code", "energy_above_hull_meV_per_atom": 24, "magnetic_order": "none"}, "notes_on_the_results": {"notes": ["Charges from +2 to −2 were calculated, in a supercell of 48 atoms whose images lie 11.4 Å apart. There, at one mean-value k-point, away from Γ, VASP relaxed 24 defect structures with PBEsol, and then, with r²SCAN+rVV10, the best at each charge that the defect held. A relaxation stops, often at its first step in the second functional, once it is predicted to gain under 4 meV more in the first or 8 meV in the second, and that gain is counted. One that runs out of steps may have up to 50 meV left. The size correction (after Kumagai and Oba) uses a static permittivity of 16.0 to 18.5 by axis, from our DFT code's perturbation theory with r²SCAN. That functional gives this crystal next to no gap, so the permittivity is a rough one, from a coarse k-mesh that avoids the points of high symmetry.", "VASP then ran HSE06 on five of the defect's structures and on the perfect cell, with the atoms held. Those are the states that were stable in r²SCAN or might become so, with any other spin that lay lowest in PBEsol but that neither of the two could hold, and the hybrid hasn't tested any other charge. The valence-band top is the perfect cell's highest level, moved by r²SCAN's step from its k-point to the true top, and the gap of 0.2 eV is HSE06's by our DFT code. Spin–orbit coupling is left out, and may narrow that gap by up to a few tenths of an eV.", "The defect is neutral at every Fermi level, with no level found in the gap. No positive state was found to be stable in the gap (though the crossing (+1/0) lies only 0.25 eV inside the valence band). No negative state was found to be stable in the gap.", "Counting from the valence-band top, the study from r²SCAN+rVV10's energies, in the same gap, has no level in the gap.", "At a charge of 0, with two unpaired electrons and 89% of the atoms' spin on one V, it has 1 Se at 2.41 Å and 3 As at 2.49 Å, where In had 3 As at 2.62 Å and 1 Se at 2.62 Å.", "In HSE06 some of the charge is in a band at a charge of −2, so that state is left out.", "In r²SCAN+rVV10 the crystal's bands meet or nearly do, so its step to the valence-band top is rough.", "The remaining notes are on the crystal's structure and ground state.", "The ground state's bands, in r²SCAN+rVV10, touch or overlap only slightly, and that functional can close a real gap."]}, "run_times": {"this_property": ["Our DFT code, r²SCAN single point, 2 runs (4 atoms): 4 s (108 k-points) and 31 s (2,048 k-points) on 4 vCPUs (AMD EPYC).", "Our DFT code, r²SCAN single point with band energies, 2 runs (4 atoms, 500 k-points): 13 s (bands at 3 k-points) and 22 s (bands at 213 k-points) on 4 vCPUs (AMD EPYC).", "Our DFT code, r²SCAN single point with band energies (4 atoms, 500 k-points, bands at 663 k-points): 14 s on 16 vCPUs (AMD EPYC).", "Our DFT code, HSE06 single point (4 atoms, 196 k-points): 37 s on 16 vCPUs (AMD EPYC).", "Our DFT code, HSE06 single point with band energies, 2 runs (4 atoms, 196 k-points, bands at 3 k-points): 47 to 57 s each on 16 vCPUs (AMD EPYC).", "Our DFT code, r²SCAN single point with band energies (4 atoms, 196 k-points, bands at 4 k-points): 4 s on 4 vCPUs (AMD EPYC).", "Our DFT code, r²SCAN DFPT permittivity and Born charges with their ground state (4 atoms, 64 k-points): 82 s on 4 vCPUs (AMD EPYC).", "Our DFT code, r²SCAN DFPT Γ-point phonons with their ground state (4 atoms, 64 k-points): 3.2 min on 4 vCPUs (AMD EPYC).", "pydefect, finite-size charge corrections, 33 runs: 1 to 5 s each on 4 vCPUs (AMD EPYC), summing to 90 s.", "Its runs, timed or not, include those on the perfect crystal, and the semilocal search for the defect's structures."]}}